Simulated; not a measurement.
{"formula": "WMoS4", "space_group": "P-3m1", "property": "Raman spectrum", "method": {"name": "harmonic modes at Γ, from force constants by displacements in r²SCAN+rVV10, and Born charges and Raman tensors by perturbation theory in r²SCAN, with Placzek's formula for a powder's areas at 532 nm and 300 K, off resonance", "program": "The DFT code, with our own scripts for the modes, their symmetries and their areas", "known_error": "In our tests on 40 insulators, half of 110 measured Raman lines were met within 1.4%, and nine in ten within 7%; the line of largest area was the one that is measured strongest in 8 of 10 crystals (whose spectra we took from memory), and no efficiency was set against a measured one."}, "notes": ["Strongest means of largest area. Widths aren't calculated, and a narrow line may stand taller.", "Only a few kinds of bond are examined in naming a mode's motion, so it may also stretch others.", "The values leave out spin–orbit coupling."], "caution": "Some of these results are doubtful; see the notes after them.", "values": {"lines_allowed_by_symmetry": 12, "strongest_line_cm-1": 384, "strongest_line_percent_of_area": 29, "strongest_line_efficiency_1e-9_per_cm_per_sr": 1100, "total_efficiency_1e-9_per_cm_per_sr": 3900, "lines": [{"frequency_cm-1": 19, "symmetry": "Eg", "area_percent_of_strongest": null, "kinetic_energy_and_motion": "W 57%, S 29%"}, {"frequency_cm-1": 29, "symmetry": "Eg", "area_percent_of_strongest": null, "kinetic_energy_and_motion": "Mo 46%, S 36%, W 17%"}, {"frequency_cm-1": 33, "symmetry": "A1g", "area_percent_of_strongest": null, "kinetic_energy_and_motion": "W 58%, S 28%"}, {"frequency_cm-1": 50, "symmetry": "A1g", "area_percent_of_strongest": "<1", "kinetic_energy_and_motion": "Mo 47%, S 36%, W 17%"}, {"frequency_cm-1": 286, "symmetry": "Eg", "area_percent_of_strongest": "<1", "kinetic_energy_and_motion": "S 100%; stretches Mo–S"}, {"frequency_cm-1": 297, "symmetry": "Eg", "area_percent_of_strongest": "<1", "kinetic_energy_and_motion": "S 100%; stretches W–S"}, {"frequency_cm-1": 356, "symmetry": "Eg", "area_percent_of_strongest": 93, "kinetic_energy_and_motion": "S 74%, W 26%; stretches W–S"}, {"frequency_cm-1": 384, "symmetry": "Eg", "area_percent_of_strongest": 100, "kinetic_energy_and_motion": "S 60%, Mo 40%; stretches Mo–S"}, {"frequency_cm-1": 414, "symmetry": "A1g", "area_percent_of_strongest": 61, "kinetic_energy_and_motion": "S 100%; stretches Mo–S"}, {"frequency_cm-1": 425, "symmetry": "A1g", "area_percent_of_strongest": 89, "kinetic_energy_and_motion": "S 100%; stretches W–S"}, {"frequency_cm-1": 441, "symmetry": "A1g", "area_percent_of_strongest": "<1", "kinetic_energy_and_motion": "S 75%, W 25%; stretches W–S"}, {"frequency_cm-1": 473, "symmetry": "A1g", "area_percent_of_strongest": "<1", "kinetic_energy_and_motion": "S 61%, Mo 39%; stretches Mo–S"}], "optical_modes_by_where_symmetry_allows_them": {"Raman": "6A1g + 6Eg", "infrared": "5A2u + 5Eu"}, "mean_electronic_permittivity": 11.18}, "structure": {"cell": {"a": 3.172, "c": 24.925}, "sites": [["W", "2d", "1/3", "2/3", 0.1253], ["Mo", "2d", "1/3", "2/3", 0.6247], ["S", "2d", "1/3", "2/3", 0.3128], ["S", "2d", "1/3", "2/3", 0.4377], ["S", "2d", "1/3", "2/3", 0.8121], ["S", "2d", "1/3", "2/3", 0.9374]], "relaxed_in": "r²SCAN+rVV10", "starting_structure": "a calculated one from the Alexandria database"}, "ground_state": {"method": "r²SCAN+rVV10", "program": "dft", "energy_above_hull_meV_per_atom": 0, "magnetic_order": "none"}, "notes_on_the_results": {"notes": ["Its lines under 50 cm⁻¹ aren't counted among the strongest, in the shares or in the efficiencies. They lie close to the laser's own line, and their areas go nearly as the inverse square of an unsure frequency. As calculated, and in percent of the strongest line above 50 cm⁻¹, those areas are under 1 at 19, 20 at 29 and under 1 at 33 cm⁻¹.", "The line at 356 cm⁻¹ is 93% as strong as the strongest, so a small error could make them change places.", "For the three strongest lines above 50 cm⁻¹, the sites with at least 15% of the kinetic energy are: Mo (40%), S2 (30%) and S1 (30%) in the Eg line at 384 cm⁻¹; S4 (38%), S3 (37%) and W (26%) in the Eg line at 356 cm⁻¹; S3 (54%) and S4 (43%) in the A1g line at 425 cm⁻¹. An element's sites are numbered in the structure's order.", "With a least direct gap of only 1.56 eV in r²SCAN+rVV10, the Raman strengths are rough, and in our test a gap of 1.2 eV gave ZnO the wrong strongest line. They grow fast as a gap narrows, so any error in the gap shows in them, and a laser of 2.33 eV that is near the real gap, or above it, gives other strengths, by resonance.", "The lowest frequency is too near zero to tell whether the crystal would distort, since for such a vibration a real one under 20 cm⁻¹ can't be told from an imaginary one.", "In its harmonic spectrum, by frozen waves, a mode at Γ or on the zone's boundary is too soft, beside the calculation's noise, to be sure of its frequency or that it's real.", "The remaining notes are on the crystal's structure and ground state.", "The crystal's relaxation moved far from the starting structure.", "At its size, the gap in r²SCAN+rVV10 is typically 20 to 40% too narrow, by our tests, and can be under half the real one."]}, "run_times": {"this_property": ["r²SCAN+rVV10 finite-difference Γ-point phonons with their ground state (12 atoms, 144 k-points): 57 s on 16 vCPUs (AMD EPYC).", "r²SCAN DFPT permittivity and Born charges with their ground state (12 atoms, 144 k-points, further k-points of its own for the field's response): 18 s on 16 vCPUs (AMD EPYC).", "r²SCAN DFPT Raman tensors and χ⁽²⁾ with their ground state (12 atoms, 49 k-points, 288-point k-mesh for the density and further k-points of its own for the field's response): 4.1 min on 16 vCPUs (AMD EPYC).", "Together these used 86 vCPU-minutes."]}}